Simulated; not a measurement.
{"formula": "CaY2S4", "space_group": "Pnma", "property": "point defect", "of": {"defect": "S vacancy", "site": ["S", "4c", 0.0288, 0.25, 0.8824]}, "method": {"name": "DD-RSH-CAM supercell at one k-point, with the atoms held where r²SCAN left them after a search in PBEsol, and corrected for its size", "program": "VASP 6.6.1, with our DFT code for the band gap and the permittivities, and pydefect 0.10.1 for the correction", "known_error": "Seven anion vacancies' levels were 0.2 eV from measured ones on average."}, "notes": ["The remaining notes are on the crystal's structure and ground state.", "The gap in r²SCAN is typically 20 to 30% too narrow, by our tests."], "caution": "Some of these results are doubtful; see the notes after them.", "values": {"host_band_gap_eV": 2.98, "stable_charges": [2, 1, 0], "further_charges_may_be_stable": true, "transition_levels": [{"charges": "+2/+1", "above_valence_band_eV": 2.22, "below_conduction_band_eV": 0.76}, {"charges": "+1/0", "above_valence_band_eV": null, "below_conduction_band_eV": null}]}, "structure": {"cell": {"a": 12.997, "b": 3.898, "c": 13.133}, "sites": [["Ca", "4c", 0.1298, 0.25, 0.0819], ["Y", "4c", 0.3541, 0.25, 0.2967], ["Y", "4c", 0.3917, 0.25, 0.9168], ["S", "4c", 0.0288, 0.25, 0.8824], ["S", "4c", 0.2442, 0.25, 0.4744], ["S", "4c", 0.2821, 0.25, 0.737], ["S", "4c", 0.4672, 0.25, 0.1173]], "relaxed_in": "r²SCAN", "starting_structure": "a calculated one from the Materials Project"}, "ground_state": {"method": "r²SCAN", "program": "our DFT code", "energy_above_hull_meV_per_atom": 0, "magnetic_order": "none"}, "notes_on_the_results": {"notes": ["Charges from +2 to 0 were calculated, in a supercell of 84 atoms whose images lie 11.7 Å apart. There, at one mean-value k-point, away from Γ, VASP relaxed seven defect structures with PBEsol, and then, with r²SCAN, the best at each charge that the defect held. A relaxation stops, often at its first step in the second functional, once it is predicted to gain under 4 meV more in the first or 8 meV in the second, and that gain is counted. One that runs out of steps may have up to 50 meV left. The size correction (after Kumagai and Oba) uses a static permittivity of 14.3 to 15.5 by axis. Of three sites it is on the one that is lowest at a charge of +2, by 0.17 and 0.40 eV in PBEsol. Its other charges were started only there, and on another site its levels may differ. Of the four sites that S has, only three were calculated.", "VASP then ran DD-RSH-CAM on three of the defect's structures and on the perfect cell, with the atoms held. Those are the states that were stable in r²SCAN or might become so, and the hybrid hasn't tested any other charge. The valence-band top is the perfect cell's highest level, moved by r²SCAN's step from its k-point to the true top, and the gap of 3.0 eV is DD-RSH-CAM's by our DFT code. DD-RSH-CAM's share of exact exchange falls from 100% at short range to 18% at long range, which is the inverse of the crystal's electronic permittivity, and is half way between at 0.4 Å.", "As the Fermi level rises through the gap, the defect's charge goes from +2 to +1, then 0. (+2/+1) lies 2.22 eV above the valence-band top and 0.76 eV below the conduction-band bottom. (+1/0) isn't settled: at a charge of 0, a further electron may well be held like the one before it, but this method can't show by how much. It isn't known whether the defect can turn negative.", "Counting from the valence-band top, the study from r²SCAN's energies, in HSE06's gap of 2.5 eV, has (+2/+1) at 1.84 eV; (+1/0) not settled. That puts (+2/+1) 0.63 eV below HSE06's conduction-band bottom. That study's energy at a charge of +1 isn't plain r²SCAN's, whose self-interaction tends to spread a carrier. The trapped electron's energy is taken from its orbital, as calculated in the same structure without that carrier. Not all of that study's levels are settled.", "At a charge of +2, its 2 nearest Y (at first 2.72 Å away) move about 0.25 Å outwards, and its 3 nearest Ca (at first 2.88 to 2.93 Å away) move about 0.25 Å outwards. At a charge of +1, with one unpaired electron and 63% of the atoms' spin on two Y, its 2 nearest Y (at first 2.72 Å away) move about 0.15 Å outwards, and its 3 nearest Ca (at first 2.88 to 2.93 Å away) move about 0.15 Å outwards.", "With self-interaction taken out, the study in r²SCAN traps an electron 0.63 eV from the conduction-band bottom, at a charge of +1. Methods can differ by half an eV or more on such a carrier, even on one structure.", "The remaining notes are on the crystal's structure and ground state.", "Learned potentials relaxed some other structures of this formula and put them higher, and DFT didn't calculate them, so one may still be lower."]}, "run_times": {"this_property": ["Our DFT code, r²SCAN DFPT permittivity and Born charges with their ground state (28 atoms, 24 k-points, further k-points of its own for the field's response): 6 s on one H100 GPU.", "Our DFT code, RPA@r²SCAN dielectric matrix at one q-point with its ground state (28 atoms, 2 k-points, 2,775 empty bands, 100 eV screening cutoff): 3.7 min on 16 vCPUs (AMD EPYC).", "Our DFT code, DD-RSH-CAM single point (28 atoms, 24 k-points): 3.8 min on 32 vCPUs (AMD EPYC).", "Our DFT code, r²SCAN single point (28 atoms, 20 k-points): 20 s on 4 vCPUs (AMD EPYC).", "Our DFT code, HSE06 single point (28 atoms, 24 k-points): 3.9 min on 32 vCPUs (AMD EPYC).", "Our DFT code, r²SCAN single point with band energies (28 atoms, 32 k-points, bands at 4 k-points): 10 s on 16 vCPUs (AMD EPYC).", "Our DFT code, r²SCAN DFPT Γ-point phonons, permittivity and Born charges with their ground state (28 atoms, 24 k-points, further k-points of its own for the field's response): 3.6 min on 16 vCPUs (AMD EPYC).", "pydefect, finite-size charge corrections, 14 runs: 2 to 4 s each on 4 vCPUs, summing to 33 s.", "Its runs, timed or not, include those on the perfect crystal, and the semilocal search for the defect's structures."]}}